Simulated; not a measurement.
{"formula": "Li4UTi3S8", "space_group": "R-3m", "property": "orbital make-up of the electronic states", "method": {"name": "r²SCAN, with Löwdin's projections of the states", "program": "our DFT code", "known_error": "In our tests on 61 crystals, our DFT code and VASP agreed within 0.05 eV on a centre and 1 point on a share nine times in ten, but another choice of orbitals often changes a share by 10 to 60% of itself, and typically moves a centre by 0.1 eV, or by 0.3 for an early metal's d and 0.7 for a metal's p."}, "notes": ["Our DFT code projects the states on free atoms' orbitals, made orthogonal by Löwdin's method, and our own script averages over energy, so counts and shares are approximate.", "The remaining notes are on the crystal's structure and ground state.", "A partly filled 5f shell has several states in r²SCAN, and a calculation can end in one that is up to 0.1 eV per atom above the lowest, with another gap and another ranking of the magnetic orders.", "The ground state's moments on uranium are the spins alone, without the orbital moments that spin–orbit coupling brings. The real moments on uranium, and their order, may be quite different, or they may vanish.", "r²SCAN puts the filled 5f levels of uranium too high and the empty ones too low, so the real gap may be much wider than r²SCAN's.", "r²SCAN can choose the wrong magnetic order, or give one to a crystal that really has none."], "caution": "The crystal's structure or ground state is in some doubt; see the notes after the results.", "values": {"filled_shells": null, "shares_of_the_band_edges_percent": null}, "structure": {"cell": {"a": 7.261, "c": 18.402}, "sites": [["Li", "3a", 0, 0, 0], ["Li", "9e", 0.5, 0, 0], ["U", "3b", 0, 0, 0.5], ["Ti", "9d", 0.5, 0, 0.5], ["S", "6c", 0, 0, 0.2429], ["S", "18h", 0.1591, 0.8409, 0.0854]], "relaxed_in": "r²SCAN", "starting_structure": "a calculated one from the Alexandria database"}, "ground_state": {"method": "r²SCAN", "program": "our DFT code", "energy_above_hull_meV_per_atom": 19, "magnetic_order": "antiferromagnetic", "kind_of_order_is_decided_in_this_method": false}, "notes_on_the_results": {"notes": ["A run for this analysis departs from the ground state's: the gap between the same k-points is 0.23 eV in place of 0.09. So one of the two isn't converged, or they are in different states. For that reason its figures, which follow, don't count as the crystal's values. Filled states per atom, of the shells that this analysis covers, with their centre, and in brackets their mean energies around the 10% and the 90% mark: U 6d, 2.6 electrons at −5.98 eV (−13.71 to −2.37); U 5f, 3.1 electrons at −0.77 eV (−3.43 to −0.01); Ti 3d, 2.7 electrons at −2.55 eV (−6.91 to −0.14); S 3p, 4.8 electrons at −3.87 eV (−5.41 to −2.43). Energies are from the valence-band top, and states are counted down to −12 eV, or −17 for U 6d, Ti 3d and S 3p. A shell may have gaps between its marks, and a little weight in a distant band can pull either one far out. The d shell of U is wide enough to take in part of its neighbours' states, so its count can be too high. In reality the 5f states of U are much changed by spin–orbit coupling and by correlation, which are left out, so their figures are only a rough guide.", "A run for this analysis departs from the ground state's: the gap between the same k-points is 0.23 eV in place of 0.09. So one of the two isn't converged, or they are in different states. For that reason its figures, which follow, don't count as the crystal's values. States within 0.3 eV of the valence-band top: 48% U 5f, 42% Ti 3d, 6% S 3p and 1% U 6d. The highest filled state itself is 60% U 5f, 33% Ti 3d and 5% S 3p. States within 0.3 eV of the conduction-band bottom: 60% Ti 3d, 28% U 5f, 8% S 3p, 1% U 6d and 3% in other orbitals. The lowest empty state itself is 78% Ti 3d, 12% S 3p, 7% U 5f and 3% in other orbitals. The analysis covers only U 6d, U 5f, Ti 3d and S 3p, so any other shell, such as the s of Li, U and Ti, counts among the other orbitals, however large its part. In reality the 5f states of U are much changed by spin–orbit coupling and by correlation, which are left out, so their figures are only a rough guide.", "The remaining notes are on the crystal's structure and ground state.", "The magnetic order is undecided, since the lowest states are too close to rank with confidence."]}, "run_times": {"this_property": ["Our DFT code, r²SCAN single point with density of states, 2 runs (32 atoms, spin-polarised): 2.5 min (6×6×6 k-mesh, 9×9×9 k-mesh for the density of states) and 4.3 min (9×9×9 k-mesh) on 16 vCPUs (Intel Xeon)."]}}